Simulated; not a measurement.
{"formula": "GeTe", "space_group": "R3m", "property": "relaxed structure and ground state", "method": {"name": "r²SCAN+rVV10", "program": "dft", "spin_orbit_shift_from": {"band gap": "r²SCAN+rVV10+SOC", "formation energy": "r²SCAN+rVV10+SOC"}, "in_general": "The crystal is relaxed with density functional theory in a plane-wave PAW code, using r²SCAN+rVV10, with spin. That is r²SCAN, a meta-GGA functional, with the nonlocal rVV10 term for dispersion forces. DFT starts from a learned potential's guess (PET-MAD or PET-OMat) where that lies near the starting structure, and from the starting structure too where the guess goes far. A few collinear magnetic orders are tried wherever a moment survives, and the relaxation keeps the starting symmetry unless such an order lowers it. All this is at 0 K, for perfectly ordered crystals, without zero-point energy, spin–orbit coupling or a Hubbard U."}, "values": {"volume_Å3_per_atom": 27.16, "density_g_per_cm3": 6.12, "formation_energy_eV_per_atom": -0.045, "cohesive_energy_eV_per_atom": 3.33, "band_gap_eV": 0.51, "least_direct_gap_eV": 0.73, "formation_energy_with_spin_orbit_eV_per_atom": -0.038, "band_gap_with_spin_orbit_eV": 0.43, "magnetic_order": "none"}, "structure": {"cell": {"a": 4.172, "c": 10.81}, "sites": [["Ge", "3a", 0, 0, 0], ["Te", "3a", 0, 0, 0.4677]], "relaxed_in": "r²SCAN+rVV10", "starting_structure": "a calculated one from the Materials Project", "before_relaxation": {"space_group": "R3m", "cell": {"a": 4.189, "c": 11.037}, "sites": [["Ge", "3a", 0, 0, 0], ["Te", "3a", 0, 0, 0.4634]]}}, "notes_on_the_results": {"notes": ["Relaxed GeTe: space group R3m, 2 atoms in the primitive cell, 27.16 Å³ per atom, 6.12 g/cm³", "Neighbours: Ge has 6 Te (3 at 2.81 and 3 at 3.23 Å). Te has 6 Ge (3 at 2.81 and 3 at 3.23 Å).", "The strongest bonds, judged by their lengths, form a three-dimensional network, which would be layers without the Ge–Te bonds of 3.23 Å or more.", "Formation energy: −0.045 eV per atom, from Ge (space group Fd-3m) and trigonal Te (space group P3_121).", "Magnetism: no moments survive from a start with parallel spins.", "Band gap (r²SCAN+rVV10): 0.51 eV, indirect, from a point near k = (0.17, 0, 0.76) to the zone-boundary point k = (0.5, 0, 0.5). The least direct gap is 0.73 eV, at the zone-boundary point k = (0.5, 0, 0.5). Here k is in the reciprocal axes of the conventional cell.", "Band gap in r²SCAN+rVV10, with spin–orbit coupling: 0.43 eV, against 0.51 eV without it. With it the least direct gap is 0.70 eV.", "In r²SCAN+rVV10 the coupling raises the formation energy by 0.007 eV per atom, to −0.038."]}, "run_times": {"this_calculation": ["r²SCAN+rVV10 single point, 2 runs (2 atoms): 4 s (196 k-points, spin-polarised) and 5 s (6×6×6 k-mesh) on 4 vCPUs (Intel Xeon).", "r²SCAN+rVV10 relaxation, 2 runs (2 atoms): 7 s (7×7×7 k-mesh, 8 steps) and 7 s (9×9×9 k-mesh, 6 steps) on 4 vCPUs (Intel Xeon 6975P-C).", "r²SCAN+rVV10 single point with band energies, 3 runs (2 atoms, 432 k-points): from 7 s (bands at 11 k-points) to 11 s (bands at 249 k-points) on 4 vCPUs, summing to 26 s.", "r²SCAN+rVV10+SOC single point with band energies (2 atoms, 6×6×6 k-mesh, bands at 10 k-points): 8 s on 4 vCPUs (Intel Xeon Platinum 8259CL).", "Together these used 3.8 vCPU-minutes."]}}